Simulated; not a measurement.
{"formula": "LaAcS4", "space_group": "Cm", "property": "effective masses", "method": {"name": "r²SCAN+rVV10 without spin–orbit coupling or phonons, as the bare bands' conductivity masses, averaged over each edge's carriers at 300 K", "program": "The DFT code and BoltzTraP2 26.3.1", "known_error": "In our tests against HSE06 with spin–orbit coupling, r²SCAN's mean masses were 8% off for the electrons of 12 semiconductors and 13% off for the holes of nine, which were mostly too light."}, "notes": ["A carrier's mass is the harmonic mean over directions.", "The distance to the next band is the least at one k-point, among the states within 0.1 eV of the edge.", "Coordinates of k are in the reciprocal axes of the conventional cell.", "The remaining notes are on the crystal's structure and ground state.", "The gap in r²SCAN+rVV10 is typically 20 to 30% too narrow, by our tests."], "structure": {"cell": {"a": 8.2, "b": 5.154, "c": 7.725, "beta": 98.34}, "sites": [["La", "2a", 0, 0, 0], ["Ac", "2a", 0.4025, 0, 0.4684], ["S", "2a", 0.0427, 0, 0.3747], ["S", "2a", 0.3549, 0, 0.0752], ["S", "2a", 0.6122, 0, 0.831], ["S", "2a", 0.7866, 0, 0.6528]], "relaxed_in": "r²SCAN+rVV10", "starting_structure": "a calculated one from the Alexandria database"}, "values": {"electron_mass_mₑ": 0.65, "electron_masses_by_direction_mₑ": {"along [10−1]": 0.25, "at 4° from [101]": 2.8, "along b": 3.4}, "electron_density_of_states_mass_mₑ": 1.2, "effective_density_of_conduction_states_at_300_K_per_cm3": 3.4e+19, "conduction_bottom_at": "zone-boundary point k = (0, 0, 0.5)", "distance_to_the_next_conduction_band_eV": 0.6, "hole_mass_mₑ": 0.78, "hole_masses_by_direction_mₑ": {"along b": 0.59, "at 16° from [101]": 0.69, "at 19° from [10−1]": 1.4}, "hole_density_of_states_mass_mₑ": 1.6, "effective_density_of_valence_states_at_300_K_per_cm3": 4.9e+19, "valence_top_at": "zone-boundary point k = (0.5, 0.5, −0.5)", "distance_to_the_next_valence_band_eV": 0.64}, "ground_state": {"method": "r²SCAN+rVV10", "program": "dft", "energy_above_hull_meV_per_atom": 71, "magnetic_order": "none"}, "run_times": {"this_property": ["r²SCAN+rVV10 single point with band energies (6 atoms, 64 k-points, bands at 105 k-points): 52 s on 4 vCPUs (Intel Xeon).", "r²SCAN+rVV10 single point with band energies, 4 runs (6 atoms, 64 k-points): from 18 s (bands at 264 k-points) to 30 s (bands at 320 k-points) on 16 vCPUs (Intel Xeon), summing to 93 s.", "BoltzTraP2, band interpolation and Boltzmann transport (6 atoms, 3 bands, 610 irreducible k-points): 10 s on 4 vCPUs (AMD EPYC).", "Together these used 29 vCPU-minutes."]}}